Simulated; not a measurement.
{"formula": "TaZn2", "space_group": "P6_3/mmc", "property": "electric field gradients and quadrupole couplings", "method": {"name": "r²SCAN", "program": "dft", "known_error": "In our tests on 74 crystals, 83 quadrupole couplings of various elements lay typically 10% from the measured ones, and within 25% four times in five, though small ones can be far off."}, "notes": ["The gradients are for atoms at rest. Vzz is the tensor's principal value of largest size. A coupling is the size of eQVzz/h, for the isotope's tabulated quadrupole moment Q (Stone, IAEA, INDC(NDS)-0833, 2021). A site's number counts its element's sites in the structure's order.", "Spin–orbit coupling is left out, which can move the gradients at and beside Ta. In our tests it moved some heavy elements' by next to nothing, and Bi's in Bi₂Se₃ by over half."], "caution": "Some of these results are doubtful; see the notes after them.", "values": {"sites": {"Ta": {"Vzz_1e21_V_per_m2": -3.93, "asymmetry": 0.0, "isotope": "181Ta", "quadrupole_coupling_size_MHz": 301, "highest_NQR_line_MHz": 64.5}, "Zn1": {"Vzz_1e21_V_per_m2": 4.45, "asymmetry": 0.0, "Vzz_axis": "along c", "isotope": "67Zn", "quadrupole_coupling_size_MHz": 13.1, "highest_NQR_line_MHz": 3.94}, "Zn2": {"Vzz_1e21_V_per_m2": 5.13, "asymmetry": 0.22, "Vzz_axis": "at right angles to c", "isotope": "67Zn", "quadrupole_coupling_size_MHz": 15.1, "highest_NQR_line_MHz": 4.49}}}, "structure": {"cell": {"a": 5.01, "c": 8.03}, "sites": [["Ta", "4f", "1/3", "2/3", 0.0679], ["Zn", "2a", 0, 0, 0], ["Zn", "6h", 0.8276, 0.6552, 0.25]], "relaxed_in": "r²SCAN", "starting_structure": "a calculated one from the Materials Project"}, "ground_state": {"method": "r²SCAN", "program": "dft", "energy_above_hull_meV_per_atom": 0, "magnetic_order": "none"}, "notes_on_the_results": {"notes": ["At Ta, a coarser mesh of k-points may change the gradient by up to a quarter, or by 0.04 × 10²¹ V/m² where it is small."]}, "run_times": {"this_property": ["r²SCAN single point with electric field gradients (12 atoms, 1,352 k-points): 10 s on 16 vCPUs (AMD EPYC).", "r²SCAN single point with electric field gradients (12 atoms, 600 k-points): 10 s on 4 vCPUs (AMD EPYC).", "Together these used 3.3 vCPU-minutes."]}}